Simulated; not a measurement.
{"formula": "TiIn", "space_group": "Pnma", "property": "electric field gradients and quadrupole couplings", "method": {"name": "r²SCAN", "program": "dft", "known_error": "In our tests on 74 crystals, none a known magnet or with a U, 83 quadrupole couplings lay typically 10% from the measured ones, but small ones can be far off, and in four salts with nearly degenerate d orbitals Fe's Mössbauer splittings were mostly 1.6 to 3 times too large."}, "notes": ["The gradients are for atoms at rest. Vzz is the tensor's principal value of largest size. A coupling is the size of eQVzz/h, for the isotope's tabulated quadrupole moment Q (Stone, IAEA, INDC(NDS)-0833, 2021).", "Spin–orbit coupling is left out, which can move the gradients at and beside In. In our tests it moved some heavy elements' by next to nothing, and Bi's in Bi₂Se₃ by over half.", "The gradients are those of the magnetic state, whose order, uneven filling of the orbitals or slight distortion can give a site a gradient or an asymmetry that the structure's symmetry forbids. Where it makes a site's atoms differ, the largest is given. An NQR line leaves out the hyperfine field of that order, which would split it.", "The remaining notes are on the crystal's structure and ground state.", "r²SCAN can give a metal moments that are too large, or that the real one lacks, and can choose the wrong order."], "caution": "Some of these results are doubtful; see the notes after them.", "structure": {"cell": {"a": 5.682, "b": 4.717, "c": 5.834}, "sites": [["Ti", "4c", 0.0947, 0.25, 0.1164], ["In", "4c", 0.1073, 0.25, 0.6221]], "relaxed_in": "r²SCAN", "starting_structure": "a calculated one from the Open Quantum Materials Database"}, "values": {"sites": {"Ti": {"Vzz_1e21_V_per_m2": -1.03, "asymmetry": 0.97, "isotope": "49Ti", "quadrupole_coupling_size_MHz": 6.16, "highest_NQR_line_MHz": 1.18}, "In": {"Vzz_1e21_V_per_m2": 9.43, "asymmetry": 0.68, "Vzz_axis": "along its bonds to In and Ti", "isotope": "115In", "quadrupole_coupling_size_MHz": 176, "highest_NQR_line_MHz": 28.2}}}, "ground_state": {"method": "r²SCAN", "program": "dft", "energy_above_hull_meV_per_atom": 58, "magnetic_order": "antiferromagnetic"}, "notes_on_the_results": {"notes": ["By Löwdin's projections, In's p orbital along the axis of Vzz holds 0.74 electrons, and the two across it 0.87 each on average. These counts move charge from anions to cations, so they compare only between sites with like neighbours, and to about 0.03 electron. In our tests an imbalance of under 0.2 electron followed the gradient poorly.", "At Ti, a coarser mesh of k-points may change the gradient by up to a quarter, or by 0.04 × 10²¹ V/m² where it is small.", "Where the asymmetry is near 1, Vzz's sign and axis say little.", "The remaining notes are on the crystal's structure and ground state.", "The crystal lies 58 meV per atom above another structure of this formula, one from the Materials Project in space group P4/mmm."]}, "run_times": {"this_property": ["r²SCAN single point with electric field gradients, 2 runs (8 atoms, spin-polarised): 78 s (1,152 k-points) and 3.2 min (2,400 k-points) on 16 vCPUs (Intel Xeon).", "r²SCAN single point (8 atoms, 588 k-points, spin-polarised): 50 s on 16 vCPUs (Intel Xeon).", "Together these used 85 vCPU-minutes."]}}